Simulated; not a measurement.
{"formula": "YCo3Zn2", "space_group": "P6/mmm", "property": "orbital make-up of the electronic states", "method": {"name": "r²SCAN, with Löwdin's projections of the states", "program": "our DFT code", "known_error": "In our tests on 61 crystals, our DFT code and VASP agreed within 0.05 eV on a centre and 1 point on a share nine times in ten, but another choice of orbitals often changes a share by 10 to 60% of itself, and typically moves a centre by 0.1 eV, or by 0.3 for an early metal's d and 0.7 for a metal's p."}, "notes": ["Our DFT code projects the states on free atoms' orbitals, made orthogonal by Löwdin's method, and our own script averages over energy, so counts and shares are approximate.", "A shell's centre is the mean energy of the middle 80% of its filled states, over all its element's atoms, and its marks are the means around their 10% and 90% points. Its count includes its share of the bonds, so a formally empty shell has one too.", "In our tests against measurement (in arXiv:1505.05245 and arXiv:2007.11150), r²SCAN put the d states of Zn and Cd 1.6 to 3.2 eV too high.", "Energies are from the Fermi level, and states are counted down to −12 eV, or −17 for Y 4d and Zn 3d. A shell may have gaps between its marks, so its centre is a mean and needn't be a level. Weight in a distant band can pull a mark far out, and the centre too.", "Densities of states are of both spins, and are converged to about 5%, except beside narrow peaks and in dips. Those at the Fermi level are averaged over about 0.1 eV, so beside a steep edge they take in its tail.", "The rest of the states lies in shells that aren't named, such as most elements' outer s, or in no orbital, as between the atoms. Most metals' empty p shells aren't projected on, so their neighbours' counts and shares take in part of that weight.", "The d shell of Y is wide enough to take in part of the neighbours' states, so its weight in the filled states and at the Fermi level can be too high.", "The remaining notes are on the crystal's structure and ground state.", "r²SCAN puts the magnetic metals Cr, Fe and Co too low in energy beside many of their compounds, so one that has been made can seem unstable, most of all where that element is among its competing phases.", "r²SCAN can give a metal moments that are too large, or that the real one lacks, and can choose the wrong order."], "structure": {"cell": {"a": 5.001, "c": 4.074}, "sites": [["Y", "1a", 0, 0, 0], ["Co", "3g", 0.5, 0, 0.5], ["Zn", "2c", "1/3", "2/3", 0]], "relaxed_in": "r²SCAN", "starting_structure": "a guess, made by putting other elements into a known structure and scaling its cell"}, "values": {"filled_shells": {"Y 4d": {"electrons_per_atom": 2.5, "centre_eV": -2.64, "lower_mark_eV": -6.4, "upper_mark_eV": -0.5}, "Co 3d": {"electrons_per_atom": 7.8, "centre_eV": -2.37, "lower_mark_eV": -4.0, "upper_mark_eV": -0.9}, "Zn 3d": {"electrons_per_atom": 9.9, "centre_eV": -7.64, "lower_mark_eV": -7.9, "upper_mark_eV": -7.2}}, "states_at_the_fermi_level_per_eV_per_atom": 0.34, "mean_states_per_eV_per_atom_in_ranges_from_the_fermi_level": {"−1.5 to 0 eV": 0.8, "−0.3 to 0 eV": 0.62, "0 to 0.3 eV": 0.35, "0 to 1.5 eV": 0.76}, "shares_at_the_fermi_level_percent": {"Co 3d": 44, "Y 4d": 21, "Zn 3d": 1, "the rest": 34}, "states_at_the_fermi_level_per_eV_per_atom_of_its_element": {"Y 4d": 0.43, "Co 3d": 0.3, "Zn 3d": 0.008}}, "ground_state": {"method": "r²SCAN", "program": "our DFT code", "energy_above_hull_meV_per_atom": 56, "magnetic_order": "ferromagnetic"}, "notes_on_the_results": {"notes": ["Within 1.5 eV of the Fermi level the density of states, per eV and atom and averaged over about 0.1 eV, is highest (1.38) at −1.30 eV. Within 1.5 eV of the Fermi level it is lowest (0.32) at +0.05 eV."]}, "run_times": {"this_property": ["Our DFT code, r²SCAN single point with density of states (6 atoms, 576 k-points, 3,600-point k-mesh for the density of states, spin-polarised): 17 s on 16 vCPUs (AMD EPYC)."]}}